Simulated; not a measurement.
{"material": "amorphous Zr₆₀La₄₀ oxide", "nominal_atomic_percent": {"La": 14.29, "O": 64.29, "Zr": 21.43}, "how_its_cells_were_made": "The learned potential PET-MAD-S 1.6 cooled 6 melts of about 98 atoms (starting temperature 3800 to 4400 K) at 84 to 270 K/ps, with its pressure corrected to DFT's, to 45% of their starting temperature, and then to 300 K in a few ps. VASP, in r²SCAN+rVV10 without spin, then relaxed each glass's atoms and volume at 0 K. Springs kept the hot anions from pairing. So fast a quench leaves more disorder than a real glass has, and the composition may really crystallise or unmix.", "cell": "Number 4 of 6. One cell's values scatter about the glass's.", "atoms_in_the_cell": {"La": 14, "O": 63, "Zr": 21}, "structure": {"method": "A learned potential's quench, last relaxed in r²SCAN+rVV10 by our DFT code.", "cubic_cell_side_angstrom": 11.209, "positions_angstrom": {"La": [[3.86, 1.46, 2.53], [6.04, 10.68, 11.12], [2.01, 3.01, 5.84], [2.37, 10.31, 4.93], [6.08, 2.4, 6.26], [2.78, 5.56, 1.43], [9.35, 3.77, 8.53], [1.61, 10.23, 0.34], [7.03, 7.42, 1.59], [5.34, 9.74, 7.16], [7.64, 7.27, 8.82], [7.59, 10.63, 3.57], [10.83, 8.2, 2.78], [1.27, 8.99, 7.87]], "O": [[1.18, 4.91, 10.64], [0.18, 5.34, 8.12], [0.85, 4.92, 5.1], [3.25, 9.05, 6.63], [11.17, 8.15, 0.47], [2.67, 8.31, 3.66], [0.9, 3.97, 1.81], [0.5, 1.38, 1.29], [10.62, 2.92, 3.85], [6.12, 9.42, 2.3], [0.88, 7.58, 5.89], [9.68, 5.71, 1.68], [2.76, 9.47, 9.64], [6.47, 5.23, 8.14], [8.83, 2.92, 1.32], [4.97, 0.02, 9.02], [10.35, 8.17, 9.07], [6.79, 4.59, 1.94], [10.36, 10.78, 7.96], [2.01, 1.18, 10.1], [0.74, 10.29, 2.98], [3.9, 5.54, 10.0], [8.36, 1.82, 7.14], [3.74, 10.7, 1.15], [5.62, 4.63, 5.72], [5.07, 7.66, 8.52], [7.82, 9.81, 8.26], [3.92, 1.57, 6.54], [11.07, 2.34, 7.06], [1.1, 6.37, 2.96], [4.18, 10.6, 3.75], [6.8, 5.92, 10.84], [1.86, 0.26, 7.6], [4.43, 6.81, 4.98], [9.38, 5.65, 10.06], [6.75, 0.02, 5.88], [8.05, 8.72, 10.82], [10.02, 0.51, 5.04], [1.85, 1.4, 4.11], [6.97, 6.42, 3.89], [1.75, 7.11, 9.33], [2.12, 3.1, 8.37], [7.83, 2.25, 4.39], [8.28, 0.3, 10.62], [6.27, 1.09, 1.82], [4.77, 6.75, 2.26], [5.34, 3.04, 3.59], [9.4, 0.36, 2.21], [4.95, 2.86, 8.78], [9.91, 6.43, 4.37], [3.02, 5.61, 6.93], [7.56, 3.48, 10.17], [2.78, 7.99, 0.82], [9.4, 4.36, 6.26], [10.85, 11.02, 10.44], [6.55, 7.68, 6.42], [3.24, 4.88, 3.72], [5.23, 8.53, 0.07], [10.69, 2.49, 10.1], [8.66, 9.42, 5.44], [9.06, 6.95, 6.89], [8.57, 8.5, 3.1], [3.24, 3.08, 0.74]], "Zr": [[8.19, 7.46, 5.06], [3.76, 7.83, 10.13], [5.07, 6.28, 6.8], [4.12, 8.89, 2.26], [10.94, 4.86, 3.12], [11.16, 0.9, 3.27], [7.12, 2.69, 2.59], [2.19, 5.09, 8.75], [9.55, 2.51, 5.53], [8.34, 4.74, 0.45], [3.56, 1.37, 8.59], [0.4, 1.11, 8.63], [9.68, 1.27, 0.4], [5.76, 4.42, 9.75], [5.32, 5.24, 3.75], [2.4, 6.57, 4.75], [10.74, 6.04, 6.3], [8.66, 10.91, 6.73], [9.3, 9.85, 9.76], [1.37, 2.9, 0.11], [11.12, 6.74, 10.3]]}}, "density": {"method": "The volume that VASP's r²SCAN+rVV10 gave after the learned potential's quench.", "known_error": "It was 4% from the measured density (root mean square) in 45 oxide glasses and dense films.", "g_per_cm3": 5.74}, "thermal_conductivity": {"method": "Calculated by the harmonic theory of Allen and Feldman, in r²SCAN+rVV10 without spin, by our plane-wave PAW DFT code. That relaxed the cell's atoms again at its volume, to 0.003 eV/Å, and found its force constants by perturbation theory, at 500 eV and Γ. They were interpolated to 4×4×4 wavevectors, with the long-ranged forces of the Born charges. A mode's diffusivity sums its couplings to the others by the heat flux, and we gave that sum's delta function a Gaussian's standard deviation of 1 meV, which is four spacings of the lower half of the modes. The modes have Bose–Einstein statistics, and the structure is frozen at every temperature. Anharmonicity, the long free paths of sound waves, any electrons' heat and a film's interfaces are left out.", "known_error": "It usually reads low, and it failed its check on films. For about 55 bulk oxide glasses at room temperature, it gave a median 0.8 of the measured value, and 0.65 to 1.1 for eight in ten. About a quarter of those were measured as diffusivities, which we multiplied by our own heat capacities. For 19 oxide and nitride films the median was 0.8 too, but that range was 0.5 to 1.6, and it predicted the changes between one laboratory's films no better than assuming none. In–Zn and In–Ga–Zn oxides read 0.45 to 0.75, and no oxide of Hf or Zr could be checked. Other temperatures are nearly unchecked, and the cold values can be much lower still, as Si₃N₄'s was at 100 K.", "at_300_k_w_per_m_k": 0.819, "along_x_y_and_z_at_300_k_w_per_m_k": [0.814, 0.814, 0.829], "by_temperature_w_per_m_k": {"100 K": 0.415, "150 K": 0.578, "200 K": 0.691, "250 K": 0.767, "300 K": 0.819, "400 K": 0.881, "500 K": 0.914, "600 K": 0.933}}, "dielectric_response": {"method": "Perturbation theory in r²SCAN+rVV10 by our DFT code, on a shifted 2×2×2 mesh, with the ions' part from the harmonic modes at Γ. One soft mode can dominate that part in a cell.", "known_error": "These weren't themselves checked against measurements. In 356 oxide cells both constants were a median 2% above those of a method in VASP, whose static constant erred by about 25% against measured oxides. That one was 1.6 to 1.8 times too high for five of nine films with much La or Zr, and only 0.4 to 0.6 of the four highest measured constants, those of Nb₂O₅, SrTa₂O₆, LaLuO₃ and a bismuth borate.", "electronic_dielectric_constant": 4.43, "static_dielectric_constant": 24.1, "mean_born_charges_e": {"La": 4.21, "O": -2.62, "Zr": 5.06}}, "notes_on_the_results": {"remarks": ["2 of the 6 melts showed Bragg peaks at first, and ended amorphous only when cooled again, faster."]}, "run_times": ["r²SCAN+rVV10 relaxation, perturbation theory with a field and Allen–Feldman sums in our DFT code (98 atoms): 598 s on 16 vCPUs (AMD EPYC)."]}